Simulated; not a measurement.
{"formula": "EuIr4In2Ge4", "space_group": "I-42m", "property": "lattice thermal conductivity", "of": {"temperature_K": 300}, "method": {"name": "the phonons' Boltzmann equation with three-phonon, four-phonon and isotope scattering but none by electrons or spins, and wave-like tunnelling between branches, on forces from r²SCAN", "program": "The DFT code, phono3py 4.13 and FourPhonon 1.3, with our own scripts for the force constants", "known_error": "In our test of r²SCAN near 300 K on 44 crystals that are bonded in three dimensions, it lay typically 13% above single crystals' measured values and 50% above polycrystals', and one in ten was off by a factor of 2. None of those was a metal or a magnet, or held hydrogen."}, "notes": ["The crystal is taken as perfectly ordered, and any mixing of its elements on one kind of site, as in a solid solution, would usually lower the conductivity, and greatly if their masses differ widely.", "The conductivity is a mean over directions, for the perfect lattice as it is at 0 K, whether or not that survives to this temperature.", "The force constants were fitted to the forces in 62 randomly displaced supercells, without the long-range forces of Born charges, which need a gap.", "The forces are those of the antiferromagnetic state that was calculated, at 0 K. Heat that the spins carry is left out, and so is their scattering of phonons. That scattering would lower the lattice's part, above all where the spins are disordered.", "In r²SCAN the crystal has no gap, or one of under 0.1 eV. Heat that electrons carry, which is most of a good metal's, is left out, and so is their scattering of phonons. In our test, InAs, InSb and black phosphorus, whose calculated gaps are under 0.1 eV, came within 13% of their measured conductivities. Cu, TiC and θ-TaN came within 15% of the lattice's part in published calculations that have that scattering, but W was 4 times as high. Al was about 2 to 3.5 times as high as published even without it. TiN, HfN, TaC and NbC, which were checked for their high values, were 4 to 9 times as high as published lattice parts.", "The strongest bonds set the cubic forces' share, which says little of a loosely held atom.", "The carriers' medians are weighted by the heat that each mode carries, and that of the free path needn't be the product of the other two. These medians follow whichever modes still carry the heat, so more scattering can raise them.", "Branches are counted from the lowest at each wavevector.", "The phonons' mesh has 686 wavevectors, and a listed mode's share of the heat is that of all its equivalent wavevectors together. The modes nearest Γ also stand for the longer waves that the mesh misses, so their shares, and those of the lowest frequencies, depend on the mesh.", "Tunnelling between branches is in the conductivity, and is left out of the shares of the heat and of the medians.", "The heat capacity and the diffusivity too are the vibrations' alone.", "The supercells' electrons are smeared by 0.2 eV, which weakens any anomaly that comes from the Fermi surface.", "Wavevectors q are in the reciprocal axes of the conventional cell.", "The values leave out spin–orbit coupling.", "The remaining notes are on the crystal's structure and ground state.", "r²SCAN puts Eu's filled 4f levels too high, which narrows the gap of a compound of divalent Eu or closes it, and its volume can be 5% too small.", "In an intermetallic compound, boride, carbide or silicide of a transition metal, the gap in r²SCAN can be too wide as well as too narrow.", "r²SCAN can choose the wrong magnetic order, or give one to a crystal that really has none."], "structure": {"cell": {"a": 6.941, "c": 8.714}, "sites": [["Eu", "2a", 0, 0, 0], ["Ir", "8i", 0.1592, 0.1592, 0.3978], ["In", "4c", 0, 0.5, 0], ["Ge", "8i", 0.1817, 0.1817, 0.694]], "relaxed_in": "r²SCAN", "starting_structure": "a calculated one from the Materials Project"}, "values": {"conductivity_W_per_m_K": 3.5, "conductivity_by_axis_W_per_m_K": {"a": 3.5, "b": 3.5, "c": 3.6}, "isotopically_pure_conductivity_W_per_m_K": 3.5, "conductivity_in_100_nm_grains_W_per_m_K": 2.2, "conductivity_by_axis_within_one_100_nm_grain_W_per_m_K": {"a": 2.3, "b": 2.3, "c": 2.0}, "frequency_below_which_heat_is_carried_in_100_nm_grains_cm-1": {"50%": 50, "90%": 118}, "percent_of_heat_by_the_lowest_three_branches_in_100_nm_grains": 70, "lattice_thermal_diffusivity_mm2_per_s": 1.7, "isochoric_heat_capacity_MJ_per_m3_K": 2.06, "heat_carriers": {"median_free_path_nm": 57, "median_speed_km_per_s": 2.4, "median_lifetime_ps": 20, "percent_of_heat_capacity_that_carries_half_the_heat": 0.52}, "frequency_below_which_heat_is_carried_cm-1": {"50%": 42, "90%": 94}, "percent_of_heat_by_frequency_cm-1": {"0 to 20": 11, "20 to 40": 31, "40 to 60": 33, "60 to 80": 12, "80 to 100": 4, "100 to 120": 3, "120 to 140": 2, "over 140": 4}, "percent_of_heat_by_branch": {"1": 25, "2": 31, "3": 26, "4": 2, "5": 2, "6": 2, "7 to 33": 14}, "modes_that_carry_the_most_heat": [{"branch": 3, "at": "q = (1/7, 0, 1/7)", "equivalent_wavevectors": 8, "frequency_cm-1": 42, "speed_km_per_s": 4.4, "lifetime_ps": 32, "percent_of_heat": 6.8}, {"branch": 2, "at": "q = (1/7, 0, 0)", "equivalent_wavevectors": 4, "frequency_cm-1": 20, "speed_km_per_s": 2.8, "lifetime_ps": 92, "percent_of_heat": 4.9}, {"branch": 3, "at": "q = (0, 0, 1/7)", "equivalent_wavevectors": 2, "frequency_cm-1": 25, "speed_km_per_s": 4.5, "lifetime_ps": 90, "percent_of_heat": 4.5}, {"branch": 3, "at": "q = (1/7, 0, 0)", "equivalent_wavevectors": 4, "frequency_cm-1": 32, "speed_km_per_s": 4.6, "lifetime_ps": 30, "percent_of_heat": 4.3}, {"branch": 3, "at": "q = (1/7, 1/7, 1/7)", "equivalent_wavevectors": 8, "frequency_cm-1": 50, "speed_km_per_s": 4.0, "lifetime_ps": 20, "percent_of_heat": 3.2}, {"branch": 2, "at": "q = (1/7, 0, 1/7)", "equivalent_wavevectors": 8, "frequency_cm-1": 22, "speed_km_per_s": 2.5, "lifetime_ps": 44, "percent_of_heat": 2.9}, {"branch": 1, "at": "q = (1/7, 0, 1/7)", "equivalent_wavevectors": 8, "frequency_cm-1": 21, "speed_km_per_s": 2.4, "lifetime_ps": 42, "percent_of_heat": 2.6}, {"branch": 1, "at": "q = (0, 0, 1/7)", "equivalent_wavevectors": 2, "frequency_cm-1": 16, "speed_km_per_s": 2.8, "lifetime_ps": 110, "percent_of_heat": 2.3}], "heat_capacity_weighted_anharmonic_linewidth_percent_of_frequency": 1.8, "cubic_forces_at_classical_thermal_displacements_percent_of_harmonic": 16, "four_phonon_percent_of_heat_carrying_phonons_scattering": 4, "tunnelling_percent_of_conductivity": 5}, "ground_state": {"method": "r²SCAN", "program": "dft", "energy_above_hull_meV_per_atom": 0, "magnetic_order": "antiferromagnetic"}, "notes_on_the_results": {"notes": ["The conductivity would be 4% higher without four-phonon scattering, and unchanged in the relaxation-time approximation.", "Our own correction for the longest sound waves, which phono3py's mesh samples poorly, gives 15% of the conductivity.", "The grains' walls are taken to scatter every phonon. The conductivity in grains includes 0.17 W/(m K) of tunnelling, which was calculated again with the walls' scattering added to the modes' widths. The values by axis within one grain include tunnelling.", "Tunnelling isn't calculated again for the mean values without four-phonon scattering and with one isotope of each element, but is held at 0.17 W/(m K).", "By the fitted force constants, the lowest optical mode at Γ is 64 cm⁻¹, moving the atoms mostly perpendicular to c, with 62% of its kinetic energy on Eu, 18% on Ir and 16% on In; and the lowest mode of the waves that double the cell, at q = (1/2, 0, 1/2), is 56 cm⁻¹, moving the atoms mostly perpendicular to c, with 44% of its kinetic energy on Eu, 29% on In and 20% on Ir. A mode can be low because its atoms are heavy, so these shares needn't show which atom is held most loosely.", "A separate calculation of its harmonic spectrum, by frozen waves, found no imaginary mode at its own wavevectors."]}, "run_times": {"this_property": ["Drawing of randomly displaced supercells: 2 s on 4 vCPUs (AMD EPYC).", "r²SCAN single point, 26 runs (spin-polarised): from 2.3 min (66 atoms, 18 k-points) to 10 min (110 atoms, 12 k-points) on 16 vCPUs, summing to 2.2 h.", "r²SCAN single point, 38 runs (spin-polarised): from 6 s (66 atoms, 18 k-points) to 14 s (110 atoms, 20 k-points) on one H100 GPU, summing to 5.4 min.", "r²SCAN single point, 2 runs (110 atoms, spin-polarised): 4.7 min (20 k-points) and 5.3 min (18 k-points) on 32 vCPUs (AMD EPYC).", "phono3py and FourPhonon, phonon Boltzmann transport with three-phonon scattering and randomly sampled four-phonon processes, after a fit of force constants to given forces (11 atoms, 686 three-phonon q-points): 2.4 min on 16 vCPUs (Intel Xeon).", "Together these used 42 vCPU-hours and 5.4 min of an H100."]}}